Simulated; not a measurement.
{"formula": "Ti3Zn2In2", "space_group": "Cmmm", "property": "magnetic ground state among collinear orders", "method": {"name": "r²SCAN", "program": "dft", "known_error": "On metals with no moment on V to Ni or in an f shell in our tests, it told rightly whether a magnet has a net moment or is an antiferromagnet in 4 of 7, gave moments to 7 of 18 that have no magnetic order, and made weak magnets' moments several times too large. Its competing phases and elements may have used any of our builds. Put on one zero, their energies agreed within 0.13 meV per atom in nine of ten, but about one magnetic run in fifty ended in another state."}, "notes": ["The moments are spins alone, and a site's is that within a sphere whose radius is about 0.4 of its atom's shortest bond.", "A label such as Ti1 counts that element's sites, in the structure's order.", "r²SCAN can give a metal moments that are too large, or that the real one lacks, and can choose the wrong order."], "caution": "Some of these results are doubtful; see the notes after them.", "structure": {"cell": {"a": 4.255, "b": 19.197, "c": 2.972}, "sites": [["Ti", "2a", 0, 0, 0], ["Ti", "4i", 0, 0.1584, 0], ["Zn", "4j", 0, 0.2815, 0.5], ["In", "4j", 0, 0.4209, 0.5]], "relaxed_in": "r²SCAN", "starting_structure": "a calculated one from the Alexandria database"}, "values": {"magnetic_order": "antiferromagnetic", "kind_of_order_is_decided_in_this_method": true, "net_moment_μB_per_formula_unit": 0.0, "site_moments_μB": {"Ti1": [1.03, -1.03], "Ti2": [0.46, -0.46]}, "list_of_orders": [{"order": "the ground state's order (spins opposed in none of the Ti1–Ti1 pairs at 2.98 Å, none of the Ti1–Ti2 pairs at 3.05 Å and half of the Ti2–Ti2 pairs at 4.09 Å)", "energy_meV_per_magnetic_atom": -31}, {"order": "spins opposed in none of the Ti1–Ti1 pairs at 2.98 Å, all of the Ti1–Ti2 pairs at 3.05 Å and all of the Ti2–Ti2 pairs at 4.09 Å", "energy_meV_per_magnetic_atom": -11.1}, {"order": "spins opposed in half of the Ti1–Ti1 pairs at 2.98 Å, none of the Ti1–Ti2 pairs at 3.05 Å and half of the Ti2–Ti2 pairs at 4.09 Å", "energy_meV_per_magnetic_atom": -6.2}, {"order": "parallel spins (1.0 μB on only 1/3 of the Ti)", "energy_meV_per_magnetic_atom": 0}, {"order": "spins opposed in all of the Ti1–Ti1 pairs at 2.98 Å, none of the Ti1–Ti2 pairs at 3.05 Å and all of the Ti2–Ti2 pairs at 4.09 Å", "energy_meV_per_magnetic_atom": 13.0}]}, "ground_state": {"method": "r²SCAN", "program": "dft", "energy_above_hull_meV_per_atom": 24}, "notes_on_the_results": {"notes": ["By their coarse meshes of k-points, the list's energies can be several meV off.", "Spins are parallel out to 2.97 Å, and opposed in all of the Ti1–Ti1 pairs at 4.26 Å and in all at 5.19 Å. That leaves out the Ti atoms with smaller moments. The spins form alternating (110) layers, 4.2 Å apart.", "This is the lowest state found from nine collinear starts. The list's distances and energies, per magnetic atom, are from rougher runs with fewer k-points, on the structure relaxed from parallel spins. With the two compared states relaxed and with the full k-points, this state lies 35 meV per magnetic atom below parallel spins. The list leaves out further states, from +15.9 up. The atoms that count as magnetic here are 1/3 of the Ti."]}}